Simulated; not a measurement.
{"material": "amorphous Hf₇₃Al₁₉Ti₈ oxide", "family": "amorphous high-κ oxides", "design": {"base": "Hf", "second": "Ti", "second_percent": 8, "third": "Al", "third_percent": 19, "fourth": null, "fourth_percent": 0, "nitrogen": 0}, "nominal_atomic_percent": {"Al": 6.54, "Hf": 25.13, "O": 65.58, "Ti": 2.75}, "method": "The learned potential PET-MAD-S 1.6 cooled 6 melts of about 99 atoms (starting temperature 4200 to 4400 K) at 92 to 97 K/ps, with its pressure corrected to DFT's, to 45% of their starting temperature, and then to 300 K in a few ps. r²SCAN+rVV10 then relaxed each glass's atoms and volume at 0 K. Springs kept the hot anions from pairing. So fast a quench leaves more disorder than a real glass has, and the composition may really crystallise or unmix. VASP then calculated the cells in r²SCAN+rVV10 at one k-point, without spin. A cell counts as relaxed if no force is over 0.15 eV/Å. A learned potential proposes how the ions follow a strain or a field, and directions in which it slides are pinned. That can leave one cell's modulus a fifth too high. The moduli are Voigt's averages, an upper bound. Neighbours are counted within 1.32 times the cation's usual distance to its three nearest anions, and their means are over the cations. The mean bond length averages each kind of bond's median. The formation energy is from the elements' crystals and molecules, whose runs had their own cutoff and k-meshes, with no correction. The electrons' responses are plain r²SCAN's. The spectrum is of independent electrons on a finer mesh, with the empty bands raised by HSE06's shift. Tauc's line is fitted where α is 30,000 to 200,000 per cm, and no gap is given where it ends well below the cells' lowest transitions. The index is at 633 nm, from ε∞ in a finite field, with that spectrum's dispersion.", "check_against_measurements": {"summary": "Against measurements on dense films and bulk glasses of oxides and oxynitrides, this method's mean error, and its root-mean-square error in a change, were: density 1% low and 5% (45 cases); Young's modulus 18% low and 21% (29 cases); index 1% high and 3% (34 cases); dielectric constant κ 3% low and 37% (76 cases); Tauc gap 13% low and 23% (31 cases, and 1 with no value). Over amorphous materials of all sorts, they were 1% high and 2% for 50 bond lengths, and 1% high and 13% for 53 coordination numbers. No formation energy or thermal conductivity was compared.", "properties": {"density": {"bar": "met", "least_change_taken_as_resolved": "12%"}, "Young's modulus": {"bar": "missed, with an error in a change of 21% (23% among films), against a bar of 11% and 64% for predicting no change", "least_change_taken_as_resolved": "26%"}, "refractive index": {"bar": "missed, with an error in a change of 4.1% among films, against a bar of 3.5% and 19% for predicting no change", "least_change_taken_as_resolved": "7%"}, "dielectric constant κ": {"bar": "missed, with an error in a change of 37% (45% among films), against a bar of 15% and 90% for predicting no change", "least_change_taken_as_resolved": "57%"}, "Tauc gap": {"bar": "missed, with an error in a change of 23%, against a bar of 9% and 39% for predicting no change", "least_change_taken_as_resolved": "26%"}, "mean bond length": {"bar": "missed, with an error in a change of 2.7% among films, against a bar of 2% and 22% for predicting no change", "least_change_taken_as_resolved": "4%"}, "mean coordination number": {"bar": "missed, with an error in a change of 13% (15% among films), against a bar of 10% and 69% for predicting no change", "least_change_taken_as_resolved": "17%"}}}, "density_g_per_cm3": {"mean": 8.11, "standard_error": 0.093, "cells": 6}, "youngs_modulus_gpa": {"mean": 137.564, "standard_error": 6.687, "cells": 5}, "refractive_index": {"mean": 2.052, "standard_error": 0.015, "cells": 4}, "static_dielectric_constant": {"mean": 17.653, "standard_error": 0.809, "cells": 4}, "tauc_gap_ev": {"mean": 4.457, "standard_error": 0.112, "cells": 4}, "mean_coordination": {"mean": 5.922, "standard_error": 0.056, "cells": 6}, "mean_bond_length_angstrom": {"mean": 2.046, "standard_error": 0.003, "cells": 6}, "formation_energy_ev_per_atom": {"mean": -3.598, "standard_error": 0.004, "cells": 6}, "reuss_lower_bound_on_youngs_modulus_gpa": 107.619, "neighbours": {"Al": {"O": {"number": 4.789, "median_distance_angstrom": 1.833}}, "Hf": {"O": {"number": 6.26, "median_distance_angstrom": 2.098}}, "O": {"Al": {"number": 0.465, "median_distance_angstrom": 1.833}, "Hf": {"number": 2.402, "median_distance_angstrom": 2.098}, "Ti": {"number": 0.238, "median_distance_angstrom": 1.934}}, "Ti": {"O": {"number": 5.471, "median_distance_angstrom": 1.934}}}, "spectrum": {"note": "Near and below the gap it includes the defect states that so fast a quench leaves.", "photon_energy_ev": [3.5, 4.0, 4.5, 5.0, 5.5, 6.0, 6.5, 7.0, 7.5], "epsilon_2": [0.0, 0.0, 0.013, 0.158, 0.423, 0.892, 1.31, 2.243, 3.554]}, "notes_on_the_results": {"remarks": ["Cell 3 gave no elastic constants. They came out unstable, which this method's noise can cause.", "HSE06's highest filled and lowest empty levels at Γ, which may be a defect's, lie 4.53, 4.87, 4.40, 4.51 eV apart in the cells. It puts the six levels on each side of the gap 1.26 eV further apart, on average, than r²SCAN does.", "Tauc's line is fitted to the cells' mean r²SCAN spectrum of independent electrons, raised by that much, where α is 30,000 to 200,000 cm⁻¹. α first reaches 10,000 cm⁻¹ at 4.90 eV and 100,000 cm⁻¹ at 5.95 eV.", "The cells' own indices are 2.066, 2.012, 2.046, 2.083, and those cells' mean density is 8.107 g/cm³."]}, "run_times": ["melt and quench on the learned potential PET-MAD-S 1.6 (with VASP's single points, to correct its pressure), 6 runs (99 to 101 atoms): 5,629 to 9,289 s each on 4 vCPUs (AMD EPYC).", "r²SCAN+rVV10 relaxation in VASP, 6 runs (99 to 101 atoms): 364 to 1,047 s each on 16 vCPUs (AMD EPYC, Intel Xeon).", "r²SCAN response to a field in VASP, 4 runs (99 to 101 atoms): 681 to 1,608 s each on 16 vCPUs (AMD EPYC, Intel Xeon).", "r²SCAN+rVV10 force constants in VASP, 4 runs (99 to 101 atoms): 651 to 1,127 s each on 16 vCPUs (AMD EPYC, Intel Xeon).", "r²SCAN+rVV10 elastic constants in VASP, 5 runs (99 atoms): 533 to 1,978 s each on 16 vCPUs (AMD EPYC, Intel Xeon).", "HSE06 levels in VASP, 4 runs (99 to 101 atoms): 143 to 334 s each on 16 vCPUs (AMD EPYC, Intel Xeon).", "r²SCAN optical spectrum in VASP, 4 runs (99 to 101 atoms): 470 to 665 s each on 16 vCPUs (AMD EPYC, Intel Xeon).", "r²SCAN+rVV10 elastic constants in VASP, with no result: 1,363 s on 16 vCPUs (Intel Xeon)."]}